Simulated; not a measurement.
{"formula": "CaCr4S8", "space_group": "R-3m", "property": "magnetic ground state among collinear orders", "method": {"name": "r²SCAN", "program": "dft", "known_error": "On metals of V to Ni other than oxides and halides in our tests, it told rightly whether a magnet has a net moment or is an antiferromagnet in 82 of 96, made strong magnets' net moments 14% too large on average, and gave moments to 13 of 22 that have no magnetic order. Its competing phases and elements may have used any of our builds. Put on one zero, their energies agreed within 0.13 meV per atom in nine of ten, but about one magnetic run in fifty ended in another state."}, "notes": ["The moments are spins alone, and a site's is that within a sphere whose radius is about 0.4 of its atom's shortest bond.", "A label such as Cr1 counts that element's sites, in the structure's order.", "The polarisation is averaged over about 0.1 eV.", "Moments that are too large can reverse the polarisation's sign, as they do in iron.", "In our tests r²SCAN made most magnetic metals' net moments too large, a few by over half. A weak moment can be several times too large, and even a large one may not be real.", "Without a U, r²SCAN can turn an insulating sulfide or selenide with moments into a metal, as r²SCAN did GaV₄S₈ in our tests, though most such metals had no gap in HSE06 either."], "caution": "Some of these results are doubtful; see the notes after them.", "values": {"magnetic_order": "ferromagnetic", "kind_of_order_is_decided_in_this_method": true, "net_moment_μB_per_formula_unit": 10.01, "magnetisation_T": 0.43, "site_moments_μB": {"Cr1": 2.64, "Cr2": 2.63, "S1": -0.26, "S2": -0.14}, "spin_polarisation_at_fermi_level_percent": 93, "list_of_orders": [{"order": "parallel spins", "energy_meV_per_magnetic_atom": 0}, {"order": "spins opposed in none of the Cr1–Cr2 pairs at 3.42 Å, none of the Cr2–Cr2 pairs at 3.42 Å and all of the Cr1–Cr2 pairs at 6.90 Å", "energy_meV_per_magnetic_atom": 5.1}, {"order": "spins opposed in all of the Cr1–Cr2 pairs at 3.42 Å, none of the Cr2–Cr2 pairs at 3.42 Å and all of the Cr1–Cr2 pairs at 6.90 Å", "energy_meV_per_magnetic_atom": 35}]}, "structure": {"cell": {"a": 6.843, "c": 19.847}, "sites": [["Ca", "3a", 0, 0, 0], ["Cr", "3b", 0, 0, 0.5], ["Cr", "9d", 0.5, 0, 0.5], ["S", "6c", 0, 0, 0.2338], ["S", "18h", 0.1652, 0.8348, 0.5677]], "relaxed_in": "r²SCAN", "starting_structure": "a calculated one from the Materials Project"}, "ground_state": {"method": "r²SCAN", "program": "dft", "energy_above_hull_meV_per_atom": 61}, "notes_on_the_results": {"notes": ["By their coarse meshes of k-points, the list's energies can be several meV off.", "Learned potentials relaxed some other structures of this formula and put them higher, and DFT didn't calculate them, so one may still be lower.", "This is the lowest state found from 11 collinear starts. The list's distances and energies, per Cr, are from rougher runs with fewer k-points, on the structure relaxed from parallel spins. With the full k-points, and relaxed only where that promised a gain, the best other state lies 5.4 meV per Cr higher. The list leaves out further states, from +37 up.", "The minority spin has a gap of 1.56 eV, with the Fermi level within 0.05 eV of its lower edge."]}}